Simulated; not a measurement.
{"step": "MoH2(EtCp)2* + H* → MoH(EtCp)2* + H2*", "covered_by": "H*, 16 in the cell, or 9.1 a nm²", "abbreviations": {"EtCp": "ethylcyclopentadienyl, C7H9"}, "face": "Mo(110)", "about": "Part of a network of reactions for the thermal atomic layer deposition of Mo on itself. The slab was cut from the crystal at rev-vdW-DF2's lattice (a = 3.149 Å), and is 6.7 Å thick, with its lowest 50% of atoms held. In rev-vdW-DF2's tests of this slab with Cl, CO and an adatom, a finer k-mesh than the energies' moved an energy of adsorption by up to 0.03 eV (1.5%), a wider cell (where the site was the same) by 0.02 eV (0.8%), and more held layers by 0.02 eV (0.9%), where the percentages are of those energies' mean size. ", "method": "Plane-wave PAW DFT in our DFT code. rev-vdW-DF2 made the structures and vibrations, from starts that learned potentials proposed, and r²SCAN+rVV10, optB88-vdW and RPBE are single points on those structures. optB88-vdW is close kin to rev-vdW-DF2, so their agreement shows little. RPBE has no dispersion, so it binds large fragments too weakly, to the slab and to each other. A star marks what is adsorbed. Energies are electronic, with no zero-point energy unless they say so. PET-MAD ran with D3 dispersion. The slab is Mo100, with its lowest 50 atoms held, in a cell of 1.75 nm² by 25 Å, with a dipole correction. Its k-mesh is 2×2 shifted for structures and 3×3 for energies, which are extrapolated from a Gaussian smearing of 0.2 eV. Each energy had a search for lower electronic states. rev-vdW-DF2's also tested for a magnet, and the other methods have spin only where it found one. In a bond or a structure the slab's atoms are marked (s) and the layer's (l), and z is from the slab's highest atom under the layer alone. Atoms count as bonded within 1.22 times the sum of their covalent radii plus 0.1 Å, and hollows of different stacking aren't told apart. Wavenumbers are with the slab held still, so by the reduced mass the stretch of a bond to one of its atoms is too low, by up to about half where that atom is much the lighter. The layer is held still too, so the stretch of a heavy atom's bond to one of its light atoms can be several times too low. The layer's copies are spectators, and whatever the equation names is added to them. Every structure has that same count, which stay whole on the slab but are arranged anew, and its energy is taken against the layer alone, as its own search arranged it, which needn't be the lowest way. What is added can squeeze the spectators into the rest of a small cell, which can cost more than on a wide face at this coverage. Only a metal atom that is added, bare or in a complex, may bond to spectators, and not if one of its ligands is their like. Any other bond to one counts as another species, and so as another step. Whether such a layer would form, or last at a process's temperature, isn't tested here. Each reactant and product is at its lowest found, in a cell of its own with the whole layer. But MoH2(EtCp)2* was sought by landing the free molecule, so a lower form may lie behind a barrier. A path may pass through such a form, and the values still count from the given one.", "the_layer_alone_in_rev-vdW-DF2": {"copies_by_their_bonds": {"H to 3 Mo": 16}}, "search": "The learned potential PET-MAD began 18 scans and 40 guesses with the bonds half made, tried tops in 80 further arrangements of the spectators, and refined the lowest. DFT tried 1 of its lowest paths, and a lower one may exist. Moves between sites, of the spectators too, are taken to be faster than the step.", "known_errors": ["Against 15 barriers of small molecules on Ru, Rh, Ir and NiAl, derived from measurements (three are those of functionals that match molecular beams, one of them RPBE), the mean absolute error was 0.41 eV (46% of the mean size) in rev-vdW-DF2, 0.50 (55%) in r²SCAN+rVV10, 0.35 (39%) in optB88-vdW and 0.16 (18%) in RPBE. On average rev-vdW-DF2 put the 7 from the gas 0.56 eV (77%) too low, the 5 splittings on the surface 0.29 eV (31%) too low and the 3 recombinations 0.28 eV (22%) too high. In rev-vdW-DF2, 29 differences between them of over 0.2 eV (0.87 on average) were 58% off, and 86% had the right sign. So rev-vdW-DF2 missed our pass mark (0.2 eV and 25%, with differences under 50% off and 85% right in sign). RPBE met it. Trends between faces are barely tested. No measured case had a halogen, a precursor or a large ligand, or was on Mo or a silicide.", "In all 26 whole reactions that were checked against tabulated enthalpies (of metal halides, carbonyls and RuO₄), all four methods put the way from the gaseous precursor to the film too far uphill, by a mean 1.6 to 1.9 eV a molecule (47% to 57% of the mean size). Their spread doesn't show this error, and how it's shared among the steps is unknown.", "That check is of clean faces. Among spectators only two values were checked, water's binding among O on Ru and CO's barrier to burning among O on Rh (with 0.44 of a layer, against the measured 0.5), and the mean absolute error was 0.18 eV (20% of the mean size) in rev-vdW-DF2, 0.33 (37%) in r²SCAN+rVV10, 0.18 (21%) in optB88-vdW and 0.27 (30%) in RPBE. These are too few for a pass.", "A lower arrangement may exist. A fragment that is no step's reactant has seldom had such a start.", "Of 161 random states and tops on covered faces, a search twice as long from another seed found one lower by over 0.1 eV for 29 (18%), by 1.12 eV at most, and only a higher one for 25. It found one for 1 of the 2 that had none.", "In 14 random cases with no spin in the narrower cells, VASP's r²SCAN+rVV10 gave the saddles' heights over their two ends within 0.008 eV of this program's on average (1.0% of their mean size), and 0.04 eV at worst."], "outcome": "The top is a saddle that was converged on DFT's forces, with a negative curvature along its mode. DFT relaxations from its two sides gave the structures before and after it. Those could stop at 0.05 eV/Å, so either may be a shelf and no true minimum.", "top_above_the_reactants_eV": {"covered": {"rev-vdW-DF2": 2.45, "r²SCAN+rVV10": 2.67, "optB88-vdW": 2.33, "RPBE": 2.37, "range": "0.34 eV, 14% of their mean size (0.34 eV without RPBE)"}}, "rates": {"about": "By transition-state theory, at kT/h over the highest in free energy of the top and the two sides, with no tunnelling, diffusion or count of equivalent paths. Where two fragments meet, a constant is per site, and is to be multiplied by both coverages. The adsorbate's atoms vibrate harmonically on a rigid slab, with imaginary modes and those under 50 cm⁻¹ raised to that, which understates the entropy of what is loosely bound. They leave out the layer's own vibrations and the entropy of its arrangements. The products apart have no energy here, so no rise to them is counted.", "°C": [200, 300, 400], "forward": {"rev-vdW-DF2_zero_point_change_to_the_top_eV": -0.04, "rev-vdW-DF2_prefactor_over_the_top_at_300_°C_per_s": "1.2e+13", "log10_rate_constant_per_s": {"rev-vdW-DF2": [-12.7, -8.1, -4.9], "r²SCAN+rVV10": [-15.0, -10.1, -6.6], "optB88-vdW": [-11.3, -7.0, -4.0], "RPBE": [-11.8, -7.4, -4.3], "range": [3.7, 3.1, 2.6], "range_without_RPBE": [3.7, 3.1, 2.6]}}}, "in_rev-vdW-DF2": {"apart": {"MoH2(EtCp)2*": "Mo to 4 Mo; C to 1 Mo (×2); C to 2 Mo (×2); C to 3 Mo; H to 1 Mo (×2)", "H*": "H to 3 Mo"}, "along_the_path": {"before": {"eV_against_the_top_on_the_structures_mesh": -1.0, "parting_Mo1–H35_Å": 1.89, "forming_H35–H36_Å": 3.19, "bonded": "Mo to 4 Mo; C to 1 Mo (×2); C to 2 Mo; H to 1 Mo (×3); H to 3 Mo"}, "top": {"eV_against_the_top_on_the_structures_mesh": 0.0, "parting_Mo1–H35_Å": 2.69, "forming_H35–H36_Å": 1.05, "bonded": "Mo to 4 Mo; C to 1 Mo (×2); C to 2 Mo; H to 1 Mo (×4)"}, "after": {"eV_against_the_top_on_the_structures_mesh": -0.05, "parting_Mo1–H35_Å": 3.51, "forming_H35–H36_Å": 0.88, "bonded": "Mo to 4 Mo; C to 1 Mo (×2); C to 2 Mo; H to 1 Mo (×4)"}}, "at_the_top": {"bonds_to_the_slab_Å": {"Mo1–Mo(s)": [2.65, 2.77, 2.96, 3.12], "C14–Mo(s)": [2.36], "C16–Mo(s)": [2.31, 2.58], "H17–Mo(s)": [2.08], "C28–Mo(s)": [2.58], "H34–Mo(s)": [1.87], "H35–Mo(s)": [1.88], "H36–Mo(s)": [1.82]}, "own_bonds_Å": {"C2–C6": 1.53, "C6–C9": 1.5, "C9–C10": 1.37, "Mo1–C12": 2.28, "C10–C12": 1.45, "Mo1–C14": 2.6, "C12–C14": 1.45, "C9–C16": 1.48, "C14–C16": 1.49, "C16–H17": 1.15, "C18–C22": 1.53, "Mo1–C25": 2.4, "C22–C25": 1.5, "Mo1–C26": 2.35, "C25–C26": 1.42, "Mo1–C28": 2.29, "C26–C28": 1.44, "Mo1–C30": 2.34, "C28–C30": 1.44, "Mo1–C32": 2.4, "C25–C32": 1.44, "C30–C32": 1.41, "Mo1–H34": 1.8}, "bader_charge_e": -0.93, "bader_charges_e": {"Mo1": 0.83, "C2": 0.03, "C6": 0.05, "C9": -0.04, "C10": -0.04, "C12": -0.18, "C14": -0.27, "C16": -0.32, "C18": 0.03, "C22": 0.07, "C25": -0.11, "C26": -0.14, "C28": -0.24, "C30": -0.11, "C32": -0.1}, "work_function_eV": {"the_layer_alone": 4.84, "with_it": 3.87}, "wavenumbers_cm-1": "618i 53 55 65 71 75 93 105 114 128 139 159 173 186 211 229 233 245 251 278 311 328 347 369 385 397 420 425 522 555 571 577 597 612 629 727 740 754 757 768 779 803 808 815 850 863 871 884 914 930 944 958 988 990 1012 1016 1020 1039 1045 1047 1051 1062 1092 1182 1197 1203 1206 1246 1253 1280 1286 1298 1319 1330 1335 1348 1352 1368 1388 1401 1414 1423 1435 1437 1443 1445 1452 1463 1517 1650 2453 2751 2805 2912 2928 2930 2948 2954 2981 2996 3005 3010 3022 3066 3085 3089 3128 3143", "to_the_nearest_spectators_Å": ["H8–H(l) 2.15", "H34–H(l) 2.16", "H29–H(l) 2.23"], "structure_Å": "Mo1 0.00 0.00 2.19; C2 1.94 -5.87 3.83; H3 1.71 -6.94 3.95; H4 2.20 -5.45 4.81; H5 2.83 -5.79 3.18; C6 0.74 -5.13 3.23; H7 -0.14 -5.23 3.89; H8 0.44 -5.63 2.28; C9 1.01 -3.67 3.01; C10 0.56 -2.69 3.86; H11 -0.14 -2.86 4.68; C12 1.16 -1.41 3.55; H13 1.47 -0.75 4.36; C14 2.03 -1.62 2.41; H15 3.01 -1.12 2.40; C16 1.94 -3.06 2.03; H17 2.98 -3.52 1.97; C18 2.09 3.08 4.21; H19 2.42 2.85 3.18; H20 1.46 3.98 4.15; H21 2.98 3.33 4.80; C22 1.33 1.91 4.83; H23 2.02 1.05 4.95; H24 1.02 2.17 5.86; C25 0.10 1.49 4.07; C26 -0.47 2.17 2.96; H27 -0.10 3.09 2.52; C28 -1.68 1.50 2.59; H29 -2.49 1.98 1.99; C30 -1.89 0.42 3.51; H31 -2.72 -0.28 3.50; C32 -0.80 0.42 4.41; H33 -0.65 -0.29 5.22; H34 -0.74 -1.61 1.87; H35 2.44 0.99 1.61; H36 3.46 0.86 1.81; Mo(s) -1.10 -1.39 0.05; Mo(s) -1.92 1.19 0.04; Mo(s) 1.59 -1.38 0.10; Mo(s) 0.79 1.25 -0.01; Mo(s) 2.53 -3.91 -0.02; Mo(s) 3.43 1.20 0.03; H(l) 2.14 -5.58 0.96; H(l) -2.62 -2.34 1.08; H(l) -4.32 2.86 1.07"}}, "notes": ["Some of the clean face's values are from a cell of another width."], "doubts": ["Some of these results are doubtful; see the notes after them."], "notes_on_the_results": {"doubts": ["MoH2(EtCp)2* has a ring that lies on the surface, and holds its Mo by only one carbon, so it's well on the way to splitting.", "MoH2(EtCp)2* on the clean face has a ring that lies on the slab, and holds its Mo by only one carbon, so it's well on the way to splitting.", "On PET-MAD 36 of 112 starts of MoH2(EtCp)2* on the clean face broke up, so it may split as it lands. Its state is only the lowest that stayed whole."]}, "run_times": ["a search for a fragment's layers with the learned potential PET-MAD (142 atoms): 2,122 s on 16 vCPUs (AMD EPYC).", "anneals by molecular dynamics, and relaxations with a learned potential, and not DFT (116 atoms): 119 s on one shared H100.", "relaxations with a learned potential, and not DFT (116 atoms): 2 s on one shared H100.", "rev-vdW-DF2 relaxation of a slab in our DFT code, 4 runs (116 atoms): 77 to 88 s each on 16 vCPUs (AMD EPYC).", "rev-vdW-DF2 single point on a slab in our DFT code, with a search for lower electronic states, 3 runs (116 to 152 atoms): 43 to 639 s each on 16 vCPUs (AMD EPYC).", "a search for a fragment's poses with the learned potential PET-MAD (135 atoms): 2,221 s on 16 vCPUs (Intel Xeon).", "a search for a step's saddles with the learned potential PET-MAD, 2 runs (136 to 152 atoms): 3,853 to 4,339 s each on 16 vCPUs (AMD EPYC, Intel Xeon).", "a search for a fragment's poses among spectators with the learned potential PET-MAD (151 atoms): 2,245 s on 16 vCPUs (Intel Xeon).", "rev-vdW-DF2 search for a saddle and its ends in our DFT code, with the learned potential PET-MAD choosing the steps (152 atoms): 1,146 s on 16 vCPUs (AMD EPYC).", "a run of our DFT code that needed more memory (116 atoms): 374 s on 16 vCPUs (AMD EPYC).", "rev-vdW-DF2 single point on a slab in our DFT code, with a search for lower electronic states (116 atoms): 253 s on 32 vCPUs (AMD EPYC).", "r²SCAN+rVV10 single point on a slab in our DFT code, with a search for lower electronic states, 2 runs (116 to 152 atoms): 295 to 478 s each on 16 vCPUs (AMD EPYC).", "optB88-vdW single point on a slab in our DFT code, with a search for lower electronic states, 2 runs (116 to 152 atoms): 85 to 246 s each on 16 vCPUs (AMD EPYC, Intel Xeon).", "RPBE single point on a slab in our DFT code, with a search for lower electronic states, 2 runs (116 to 152 atoms): 61 to 95 s each on 16 vCPUs (AMD EPYC).", "rev-vdW-DF2 force constants of an adsorbate by finite differences in our DFT code, 6 runs (152 atoms): 1,289 to 2,684 s each on 16 vCPUs (AMD EPYC, Intel Xeon)."]}